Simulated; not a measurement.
{"formula": "LaY12Co6", "space_group": "Im-3", "property": "magnetic moments under pressure", "method": {"name": "r²SCAN, from cells of slightly less and more volume with the shape and atoms relaxed, at 0 K", "program": "dft", "known_error": "In our tests of r²SCAN on three strongly magnetic metals, the net moment's fall with pressure was within 12% of the measured one in two of them, but three times too small in YFe₂, and in 29 crystals whose d ln m/d ln V was 1 or more, another meta-GGA found no magnetic order in half, and typically differed by a factor of two in the rest."}, "notes": ["The remaining notes are on the crystal's structure and ground state.", "r²SCAN puts the magnetic metals Cr, Fe and Co too low in energy beside many of their compounds, so one that has been made can seem unstable, most of all where that element is among its competing phases.", "r²SCAN can give a metal moments that are too large, or that the real one lacks, and can choose the wrong order."], "caution": "Some of these results are doubtful; see the notes after them.", "values": {"log_moment_slope_with_log_volume": 2.84, "hydrostatic_bulk_modulus_GPa": 40.8}, "structure": {"cell": {"a": 9.912}, "sites": [["La", "2a", 0, 0, 0], ["Y", "24g", 0, 0.1918, 0.3118], ["Co", "12e", 0.1102, 0, 0.5]], "relaxed_in": "r²SCAN", "starting_structure": "a calculated one from the Alexandria database"}, "ground_state": {"method": "r²SCAN", "program": "dft", "energy_above_hull_meV_per_atom": 77, "magnetic_order": "ferromagnetic"}, "notes_on_the_results": {"notes": ["With 2% less and more volume (steps of 0.02 in ln V), and the shape and atoms relaxed, in the same magnetic order, the pressure changes by +0.85 and −0.78 GPa, which is a bulk modulus of 40.8 GPa.", "The integral of the spin density's size, which is 0.65 μB per atom, changes by −5.85% when squeezed and by +5.50% when stretched, so d ln m/d ln V is 2.84. The net moment changes by −0.071 and +0.117 μB per formula unit.", "Its elastic constants didn't settle whether the structure is mechanically stable, and these results are for it with its symmetry kept."]}, "run_times": {"this_property": ["r²SCAN relaxation in a fixed cell, 3 runs (19 atoms, 6×6×6 k-mesh, spin-polarised): from 78 s (2 steps) to 96 s (4 steps) on 16 vCPUs (Intel Xeon), summing to 4.5 min."]}}